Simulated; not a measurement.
{"material": "amorphous Ge₂₈Sb₁₇Se₅₅", "nominal_atomic_percent": {"Ge": 28.0, "Sb": 17.0, "Se": 55.0}, "how_its_cells_were_made": "A learned potential (a NEP) cooled 6 melts of about 100 atoms (starting temperature 1200 K) at 0.7 K/ps, under 0.3 GPa, and another, PET-MAD, annealed them. VASP, in r²SCAN+rVV10 without spin, then relaxed each glass's atoms and volume at 0 K. The melts were cooled under a load, which was chosen to bring six trial glasses near their measured densities. So fast a quench leaves more disorder than a real glass has, and the composition may really crystallise or unmix.", "cell": "Number 1 of 6. One cell's values scatter about the glass's.", "atoms_in_the_cell": {"Ge": 27, "Sb": 16, "Se": 53}, "structure": {"method": "A learned potential's quench, last relaxed in r²SCAN+rVV10 by our DFT code.", "cubic_cell_side_angstrom": 13.959, "positions_angstrom": {"Ge": [[5.16, 2.49, 6.57], [8.11, 7.09, 1.79], [13.2, 7.09, 10.4], [9.38, 4.12, 10.42], [7.62, 1.96, 6.13], [11.64, 9.08, 1.94], [5.25, 2.66, 11.97], [5.2, 12.99, 5.09], [0.62, 3.95, 3.73], [6.16, 4.28, 8.59], [10.38, 7.15, 2.82], [3.32, 5.78, 5.81], [11.99, 9.36, 13.45], [3.36, 1.24, 0.77], [1.92, 8.3, 7.75], [1.52, 8.25, 13.65], [4.7, 0.6, 8.21], [5.05, 12.33, 1.66], [2.42, 11.69, 6.83], [9.82, 12.43, 1.0], [8.47, 9.3, 5.0], [5.23, 0.41, 10.71], [2.03, 4.22, 13.92], [7.3, 5.25, 12.95], [8.16, 0.63, 4.05], [0.19, 7.54, 6.05], [5.82, 11.48, 11.77]], "Sb": [[12.44, 5.22, 13.83], [12.9, 0.14, 8.38], [12.38, 12.83, 12.6], [13.18, 11.86, 3.96], [8.94, 6.89, 8.09], [4.74, 5.87, 2.56], [11.44, 10.11, 7.91], [5.34, 8.63, 13.92], [11.01, 1.82, 2.66], [12.34, 2.47, 11.58], [11.02, 2.81, 5.39], [0.17, 4.99, 7.35], [7.49, 10.36, 8.7], [1.54, 13.69, 3.74], [8.97, 0.75, 8.18], [2.72, 7.1, 11.52]], "Se": [[0.74, 5.38, 11.25], [12.59, 4.98, 5.23], [10.41, 13.79, 4.35], [9.32, 3.84, 12.85], [3.5, 6.46, 8.09], [1.77, 13.48, 1.15], [2.08, 7.23, 4.44], [4.26, 3.74, 10.0], [5.54, 5.45, 4.98], [11.18, 2.14, 8.68], [11.86, 6.14, 8.74], [0.65, 8.9, 9.81], [13.7, 1.61, 4.18], [4.58, 1.22, 4.52], [5.99, 9.36, 10.73], [4.12, 5.85, 13.32], [8.42, 1.74, 2.0], [8.73, 4.05, 5.62], [0.21, 0.9, 10.53], [7.09, 4.88, 1.75], [13.74, 9.52, 2.97], [9.62, 9.0, 9.63], [7.59, 2.37, 9.72], [11.45, 7.56, 11.98], [10.28, 7.54, 5.17], [0.19, 10.18, 13.02], [11.37, 12.22, 9.46], [2.83, 2.09, 12.56], [5.6, 0.57, 0.73], [6.07, 12.76, 7.27], [6.99, 12.4, 3.59], [11.12, 4.97, 2.17], [3.39, 10.15, 8.3], [9.52, 11.07, 6.43], [6.89, 8.32, 7.12], [10.58, 0.71, 12.29], [13.5, 2.77, 0.09], [12.25, 12.99, 1.27], [0.12, 11.18, 6.42], [0.32, 6.69, 1.13], [6.1, 8.33, 2.5], [8.3, 7.62, 13.48], [9.79, 10.43, 2.52], [6.62, 11.06, 0.08], [2.13, 3.69, 5.79], [10.39, 11.04, 12.74], [3.76, 12.55, 11.58], [2.39, 13.9, 7.65], [7.34, 13.05, 10.91], [7.53, 5.97, 10.19], [3.54, 11.31, 4.7], [3.07, 3.21, 2.12], [3.06, 9.44, 1.07]]}}, "density": {"method": "The volume that VASP's r²SCAN+rVV10 gave after the learned potential's quench.", "known_error": "It was about 4% under the measured density in 32 chalcogenide glasses and films.", "g_per_cm3": 4.94}, "thermal_conductivity": {"method": "Calculated by the harmonic theory of Allen and Feldman, in r²SCAN+rVV10 without spin, by our plane-wave PAW DFT code. That relaxed the cell's atoms again at its volume, to 0.003 eV/Å, and found its force constants by perturbation theory, at 300 eV and Γ. They were interpolated to 4×4×4 wavevectors, with the long-ranged forces of the Born charges. A mode's diffusivity sums its couplings to the others by the heat flux, and we gave that sum's delta function a Gaussian's standard deviation of 0.39 meV, which is four spacings of the lower half of the modes. The modes have Bose–Einstein statistics, and the structure is frozen at every temperature. Anharmonicity, the long free paths of sound waves, any electrons' heat and a film's interfaces are left out.", "known_error": "It usually reads low, and it failed its check on changes. For about 35 chalcogenide glasses and films at room temperature, it gave a median of about 0.75 of the measured value, and 0.6 to 1.15 for eight in ten. Most bulk selenides read about 0.7, as did Ge₂Sb₂Te₅, the best-measured film, while one laboratory's films and two Te-rich glasses mostly read high. It followed the changes among bulk Ge–Ga–Se glasses, but among like tellurides it did worse than assuming none. Other temperatures are unchecked, and many such glasses soften or crystallise below 600 K.", "at_300_k_w_per_m_k": 0.186, "along_x_y_and_z_at_300_k_w_per_m_k": [0.184, 0.181, 0.193], "by_temperature_w_per_m_k": {"100 K": 0.166, "150 K": 0.178, "200 K": 0.182, "250 K": 0.185, "300 K": 0.186, "400 K": 0.187, "500 K": 0.188, "600 K": 0.188}}, "dielectric_response": {"method": "Perturbation theory in r²SCAN+rVV10 by our DFT code, on one shifted k-point, with the ions' part from the harmonic modes at Γ. One soft mode can dominate that part in a cell.", "known_error": "These weren't checked against measurements, and defect levels in a quenched cell's gap can inflate them. In 99 chalcogenide cells the electronic constant was a median 6% above that of a method in VASP, and the static one 9%. In this cell, the program warned that the k-points may be too few for this response.", "electronic_dielectric_constant": 10.6, "static_dielectric_constant": 22.8, "mean_born_charges_e": {"Ge": 2.15, "Sb": 2.98, "Se": -1.99}}, "run_times": ["r²SCAN+rVV10 relaxation, perturbation theory with a field and Allen–Feldman sums in our DFT code (96 atoms): 880 s on 16 vCPUs (AMD EPYC)."]}